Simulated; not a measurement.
{"formula": "Gd2Zr2O7", "space_group": "C2/m", "property": "orbital make-up of the electronic states", "method": {"name": "r²SCAN, with Löwdin's projections of the states", "program": "our DFT code", "known_error": "In our tests on 61 crystals, our DFT code and VASP agreed within 0.05 eV on a centre and 1 point on a share nine times in ten, but another choice of orbitals often changes a share by 10 to 60% of itself, and typically moves a centre by 0.1 eV, or by 0.3 for an early metal's d and 0.7 for a metal's p."}, "notes": ["Our DFT code projects the states on free atoms' orbitals, made orthogonal by Löwdin's method, and our own script averages over energy, so counts and shares are approximate.", "A shell's centre is the mean energy of the middle 80% of its filled states, over all its element's atoms, and its marks are the means around their 10% and 90% points. Its count includes its share of the bonds, so a formally empty shell has one too.", "What a shell has below the lowest energy that is counted, as in the 2s bands of N, O and F, is left out, so its count can be short.", "r²SCAN puts Gd's filled 4f states about 3 eV too high, and its empty ones too low.", "Energies are from the valence-band top, and states are counted down to −12 eV. A shell may have gaps between its marks, so its centre is a mean and needn't be a level. Weight in a distant band can pull a mark far out, and the centre too.", "The shares of the highest filled and the lowest empty state are means over any states that are degenerate with them. Those within 0.3 eV can differ, since a flatter band nearby can outweigh that state.", "The d shell of Gd is wide enough to take in part of the neighbours' states, so its weight in the filled states can be too high.", "These states are calculated without spin–orbit coupling, which would split Gd 4f.", "The remaining notes are on the crystal's structure and ground state.", "The gap in r²SCAN is typically 20 to 30% too narrow, by our tests.", "r²SCAN can choose the wrong magnetic order, or give one to a crystal that really has none."], "caution": "Some of these results are doubtful; see the notes after them.", "structure": {"cell": {"a": 7.002, "b": 9.578, "c": 5.59, "beta": 99.97}, "sites": [["Gd", "4g", 0, 0.3083, 0], ["Zr", "4i", 0.256, 0, 0.4012], ["O", "2c", 0, 0, 0.5], ["O", "4i", 0.4423, 0, 0.7279], ["O", "8j", 0.2327, 0.1719, 0.2023]], "relaxed_in": "r²SCAN", "starting_structure": "a calculated one from the Alexandria database"}, "values": {"filled_shells": {"Gd 5d": {"electrons_per_atom": 1.2, "centre_eV": -2.09, "lower_mark_eV": -3.0, "upper_mark_eV": -0.8}, "Gd 4f": {"electrons_per_atom": 7.1, "centre_eV": -1.81, "lower_mark_eV": -2.3, "upper_mark_eV": -1.1}, "Zr 4d": {"electrons_per_atom": 1.8, "centre_eV": -2.33, "lower_mark_eV": -3.2, "upper_mark_eV": -1.1}, "O 2p": {"electrons_per_atom": 4.9, "centre_eV": -1.55, "lower_mark_eV": -2.9, "upper_mark_eV": -0.4}}, "shares_within_0.3_eV_of_the_valence_band_top_percent": {"O 2p": 87, "Gd 4f": 8, "Gd 5d": 1, "Zr 4d": 1, "the rest": 3}, "shares_within_0.3_eV_of_the_conduction_band_bottom_percent": {"Gd 4f": 24, "Zr 4d": 3, "Gd 5d": 2, "O 2p": 2, "the rest": 68}, "shares_of_the_highest_filled_state_percent": {"O 2p": 89, "Gd 4f": 8, "the rest": 2}, "shares_of_the_lowest_empty_state_percent": {"Gd 4f": 13, "Gd 5d": 2, "Zr 4d": 2, "O 2p": 1, "the rest": 82}}, "ground_state": {"method": "r²SCAN", "program": "our DFT code", "energy_above_hull_meV_per_atom": 117, "magnetic_order": "antiferromagnetic"}, "notes_on_the_results": {"notes": ["The rest of the states lies in shells that aren't named, such as most elements' outer s, or in no orbital, as between the atoms. At the conduction-band bottom it is so large that the named shells are a poor description. Most metals' empty p shells aren't projected on, so their neighbours' counts and shares take in part of that weight.", "The remaining notes are on the crystal's structure and ground state.", "Another structure of this formula, one from the Materials Project in space group Fd-3m, lies 99 meV per atom below the crystal."]}, "run_times": {"this_property": ["Our DFT code, r²SCAN single point with density of states (11 atoms, 5×5×5 k-mesh, 10×10×10 k-mesh for the density of states, spin-polarised): 89 s on 16 vCPUs (AMD EPYC)."]}}